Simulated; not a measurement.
{"formula": "RbZnScSe3", "space_group": "Cmcm", "property": "effective masses", "method": {"name": "r²SCAN+rVV10 without spin–orbit coupling or phonons, as the bare bands' conductivity masses, averaged over each edge's carriers at 300 K", "program": "The DFT code and BoltzTraP2 26.3.1", "known_error": "In our tests against HSE06 with spin–orbit coupling, r²SCAN's mean masses were 8% off for the electrons of 12 semiconductors and 13% off for the holes of nine, which were mostly too light."}, "notes": ["A carrier's mass is the harmonic mean over directions.", "The distance to the next band is the least at one k-point, among the states within 0.1 eV of the edge.", "Coordinates of k are in the reciprocal axes of the conventional cell.", "The remaining notes are on the crystal's structure and ground state.", "The gap in r²SCAN+rVV10 is typically 20 to 30% too narrow, by our tests."], "values": {"electron_mass_mₑ": 0.98, "electron_masses_by_direction_mₑ": {"along a": 0.44, "along c": 1.5, "along b": 8.6}, "electron_density_of_states_mass_mₑ": 1.9, "effective_density_of_conduction_states_at_300_K_per_cm3": 6.7e+19, "conduction_bottom_at": "zone-boundary point k = (0, 1, 0)", "distance_to_the_next_conduction_band_eV": 0.04, "hole_mass_mₑ": 0.56, "hole_masses_by_direction_mₑ": {"along a": 0.23, "along c": 1.2, "along b": 4.2}, "hole_density_of_states_mass_mₑ": 0.95, "effective_density_of_valence_states_at_300_K_per_cm3": 2.3e+19, "valence_top_at": "Γ", "distance_to_the_next_valence_band_eV": 0.05}, "structure": {"cell": {"a": 3.966, "b": 15.06, "c": 10.442}, "sites": [["Rb", "4c", 0, 0.2546, 0.25], ["Zn", "4c", 0, 0.5387, 0.25], ["Sc", "4a", 0, 0, 0], ["Se", "4c", 0, 0.9398, 0.25], ["Se", "8f", 0, 0.3802, 0.5512]], "relaxed_in": "r²SCAN+rVV10", "starting_structure": "a calculated one, made by putting other elements into a structure from the Materials Project or the Crystallography Open Database and relaxing it with the learned potential PET-OMat"}, "ground_state": {"method": "r²SCAN+rVV10", "program": "dft", "energy_above_hull_meV_per_atom": 0, "magnetic_order": "none"}, "run_times": {"this_property": ["r²SCAN+rVV10 single point with band energies, 6 runs (12 atoms, 48 k-points): from 10 s (bands at 48 k-points) to 34 s (bands at 320 k-points) on 16 vCPUs (Intel Xeon), summing to 2.5 min.", "BoltzTraP2, band interpolation and Boltzmann transport (12 atoms, 8 bands, 759 irreducible k-points): 19 s on 4 vCPUs (AMD EPYC).", "Together these used 41 vCPU-minutes."]}}